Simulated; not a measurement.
{"formula": "RbTlSnCl6", "space_group": "P-31c", "property": "Bader charges", "method": {"name": "r²SCAN+rVV10, with Bader's analysis of the density", "program": "our DFT code", "known_error": "In our tests on over 100 crystals, our DFT code's and VASP's mean charges of an element differed by 0.01 e in the median, and by about 0.3 e at most, in perchlorates, where our DFT code's match a calculation with all the electrons."}, "notes": ["A Bader charge is not an oxidation state: in a salt it's usually smaller, and in an alloy it also counts how the atoms share the space.", "Our own script averages the atoms' charges, and gives any maximum of the density on a bond between two like atoms of a non-metal or metalloid to those atoms.", "The values leave out spin–orbit coupling.", "The remaining notes are on the crystal's structure and ground state.", "Without spin–orbit coupling, the gap in r²SCAN+rVV10 of a halide of Tl or Pb is typically about 10% too narrow."], "values": {"mean_charges_e": {"Rb": 0.89, "Tl": 0.8, "Sn": 2.14, "Cl": -0.64}, "mean_basin_volumes_Å3": {"Rb": 29.8, "Tl": 33.5, "Sn": 12.5, "Cl": 33.2}}, "structure": {"cell": {"a": 7.779, "c": 10.906}, "sites": [["Rb", "2c", "1/3", "2/3", 0.25], ["Tl", "2b", 0, 0, 0], ["Sn", "2d", "2/3", "1/3", 0.25], ["Cl", "12i", 0.0794, 0.4054, 0.6206]], "relaxed_in": "r²SCAN+rVV10", "starting_structure": "a calculated one from the Alexandria database"}, "ground_state": {"method": "r²SCAN+rVV10", "program": "our DFT code", "energy_above_hull_meV_per_atom": 92, "magnetic_order": "none"}, "notes_on_the_results": {"notes": ["The basins leave out 4% of the cell, where the density is under 0.001 electrons per bohr³."]}, "run_times": {"this_property": ["Our DFT code, r²SCAN+rVV10 single point with Bader charges (18 atoms, 81 k-points): 18 s on 16 vCPUs (Intel Xeon)."]}}